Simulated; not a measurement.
{"step": "Si–Si + H₂ → Si–H + H–Si", "site": "a vacancy of O", "place": "0.6 Å into the amorphous SiO₂ from interface 1, the Si face, (0001), of 4H-SiC under SiO₂", "stack": "SiO₂ on the polar faces of 4H-SiC (model 3)", "series": ["the step Si–Si + H₂ → Si–H + H–Si, at the O vacancy of amorphous SiO₂ in a stack of SiO₂ on the polar faces of 4H-SiC (model 3), by its depth at interface 1, the Si face, (0001), of 4H-SiC under SiO₂"], "model": "The clean cell has 280 atoms and is 11.1 × 11.1 Å in the plane. It repeats 15 Å of 4H-SiC and 12 Å of amorphous SiO₂, with no vacuum. In the plane the 4H-SiC has r²SCAN's lattice constant (a = 3.078 Å). The film is one small, fully bonded network of about 2.2 g/cm³, which stands in for the glass. Interface 1 has 11 Si–O bonds to the film, with one C adatom on a hollow between three Si (the H3 site). Interface 2 has six C–Si and three C–O bonds to the film. The cell is one of 48 networks that were annealed by switching bonds under a model of springs, with eight H atoms on chosen sorts of site. The learned potential PET-MAD relaxed the lowest, and r²SCAN chose among eight for a low energy, a clean gap, a small field in the channel and a usual density. The cell was aged until 47 anneals and pushes with PET-MAD proposed nothing that r²SCAN put 0.01 eV lower. r²SCAN then relaxed its atoms and its period. A real interface has many local structures, and this is only one.", "method": "Plane-wave PAW DFT in our DFT code, with waves that fade out about a cutoff of 510 eV and end at 561, the one k-point (¼, ¼, ¼) and 0.01 eV of Gaussian smearing. A model of springs sketched routes for this step, with its possible partners and the sides from which they meet. A learned potential followed those, and proposed 3 routes. The meta-GGA r²SCAN took a single point at each one's top, and relaxed the ends of the lowest 2, with all atoms free in a fixed lattice. It ran a climbing-image nudged elastic band of five inner images on 1 of them. The screened hybrid HSE06 then relaxed that route's ends and band again. The values in the double range-separated hybrid HISS are single points on HSE06's structures. The values in r²SCAN+rVV10 and the GGA RPBE are single points on r²SCAN's structures. The periodic images of each stage's fitted dipole are removed by this study's own model of layered dielectrics. Every functional's start, top and end were solved with a search for lower electronic states. This is one step at one site of one model, and another mechanism can be lower. The energies have no vibrations, tunnelling or temperature.", "known_errors": "Against 10 measured activation energies of H₂'s reaction with dangling bonds and of the H's loss, with zero-point terms, HSE06 was 0.35 eV off on average (16% of their size). That missed our marks, but beat predicting no change between like cases. The others' mean misses were: HISS 0.36 eV (17%), r²SCAN 0.39 eV (18%). At the Si and Ge of a channel, its barriers counted from H₂ in the gas were on average 0.33 eV too low (21%), and its energies to free an H atom 0.48 eV too high (18%). Some of the measured barriers count from H₂ dissolved in the oxide, which could move that first error by 0.1 eV (6%) either way. Those are all in Si, SiGe, SiC or SiO₂, and no other material's, passivant's or step's energy was checked. In 162 cases drawn at random, a wider search from another seed found a top over 0.1 eV lower in r²SCAN for 11, by up to 1.05 eV (65% of its barrier). In 124 cases, VASP's r²SCAN barrier on the same structures differed by 0.01 eV on average (0.9%). A site alone was relaxed once from the clean stack's structure, with no search for lower forms. ", "conventions": "The reaction energy is the end's less the start's. Each is this route's own local minimum, with the reactants or the products side by side, and their lowest form can lie well under it. Atoms keep their numbers in the clean stack, but for added ones and the site's own H, which follow those, and z runs across the layers. Each near atom is given in one periodic image, so a bond may cross the cell's edge. An IAO charge is an atom's charge in our DFT code's intrinsic atomic orbitals.", "bonds_in_HSE06": {"broken": ["Si166–Si194", "H281–H282"], "formed": ["Si166–H281", "Si194–H282"]}, "barrier_eV": {"HSE06": 2.66, "HISS": 2.8, "r²SCAN": 2.63, "r²SCAN+rVV10": 2.62, "RPBE": 2.77}, "reverse_barrier_eV": {"HSE06": 1.33, "HISS": 1.55, "r²SCAN": 1.29, "r²SCAN+rVV10": 1.27, "RPBE": 1.18}, "reaction_energy_eV": {"HSE06": 1.32, "HISS": 1.25, "r²SCAN": 1.34, "r²SCAN+rVV10": 1.35, "RPBE": 1.59}, "eV over the neutral site alone and H₂ in the gas": {"start": {"HSE06": 0.01, "HISS": 0.0, "r²SCAN": -0.04, "r²SCAN+rVV10": -0.13, "RPBE": 0.12}, "top": {"HSE06": 2.67, "HISS": 2.8, "r²SCAN": 2.59, "r²SCAN+rVV10": 2.49, "RPBE": 2.89}, "end": {"HSE06": 1.34, "HISS": 1.25, "r²SCAN": 1.3, "r²SCAN+rVV10": 1.22, "RPBE": 1.71}}, "agreement_of_the_functionals": {"spread_of_the_barrier": "0.18 eV, or 7% of HSE06's barrier", "all_give_the_reaction_energy_one_sign": true}, "paths": {"HSE06": {"distance_along_it_angstrom": [0.0, 2.16, 3.29, 4.16, 6.85, 8.94, 11.54], "uncorrected_energy_eV": [0.0, 0.0, 0.01, 0.04, 0.7, 2.66, 1.32], "lengths_angstrom": {"Si166–Si194": [2.35, 2.35, 2.35, 2.36, 2.37, 2.67, 3.02], "Si166–H281": [6.92, 5.4, 5.52, 5.04, 3.03, 1.94, 1.45], "Si194–H282": [5.66, 4.97, 4.1, 3.55, 2.48, 1.73, 1.47], "H281–H282": [0.74, 0.75, 0.74, 0.74, 0.74, 1.24, 1.84]}}, "r²SCAN": {"distance_along_it_angstrom": [0.0, 1.81, 3.4, 5.28, 6.97, 9.04, 11.72], "uncorrected_energy_eV": [0.0, 0.01, 0.02, 0.17, 0.73, 2.63, 1.34], "lengths_angstrom": {"Si166–Si194": [2.36, 2.36, 2.36, 2.37, 2.37, 2.67, 3.04], "Si166–H281": [7.18, 5.76, 5.61, 4.2, 3.2, 2.0, 1.45], "Si194–H282": [5.94, 5.52, 4.15, 3.08, 2.41, 1.73, 1.47], "H281–H282": [0.74, 0.74, 0.74, 0.74, 0.74, 1.26, 1.83]}}}, "hydrogen's_vibrations_in_r²SCAN": {"moving_atoms_with_all_others_held": ["H281", "H282"], "harmonic_modes_per_cm": {"start": [85, 155, 251, 257, 280, 4405], "top": ["878i", 876, 1086, 1126, 1197, 1902], "end": [635, 781, 958, 1365, 2175, 2418], "H₂ in the gas": [4437]}, "zero_point_energy_to_add_eV": {"barrier": {"H": 0.047, "D": 0.033}, "top_over_H₂_in_the_gas": {"H": 0.11, "D": 0.08}, "reverse_barrier": {"H": -0.133, "D": -0.094}, "reaction_energy": {"H": 0.18, "D": 0.127}}}, "rates": {"about": "Estimates as (kT/h) exp(−barrier/kT), with any zero-point term above, and with no entropy or tunnelling. They are for atoms that already lie as at that end, so the supply of a reactant isn't in them. A barrier under 0.15 eV has none, nor has a path with no top between its ends, or an end that is held or that lies over a dip. The isotope ratio is from the harmonic partition functions of the modes above. An error of 0.1 eV is a factor of 18 at 125 °C, and of 6 at 400 °C.", "forward at 125 °C": {"log10_per_second": {"HSE06": -21.3, "HISS": -23.1, "r²SCAN": -21.0, "r²SCAN+rVV10": -20.8, "RPBE": -22.7}, "spread_in_decades": 2.3, "rate_over_that_with_D_for_every_moving_H": 1.9}, "forward at 400 °C": {"log10_per_second": {"HSE06": -7.1, "HISS": -8.2, "r²SCAN": -6.9, "r²SCAN+rVV10": -6.8, "RPBE": -7.9}, "spread_in_decades": 1.4, "rate_over_that_with_D_for_every_moving_H": 2.0}, "reverse at 125 °C": {"log10_per_second": {"HSE06": -2.2, "HISS": -5.0, "r²SCAN": -1.7, "r²SCAN+rVV10": -1.5, "RPBE": -0.3}, "spread_in_decades": 4.7, "rate_over_that_with_D_for_every_moving_H": 3.4}, "reverse at 400 °C": {"log10_per_second": {"HSE06": 4.2, "HISS": 2.5, "r²SCAN": 4.5, "r²SCAN+rVV10": 4.6, "RPBE": 5.3}, "spread_in_decades": 2.8, "rate_over_that_with_D_for_every_moving_H": 2.2}}, "electrons_in_HSE06": {"gap of 4H-SiC, eV": 3.13, "start": {"iao_charges": {"H281": 0.0, "H282": 0.0, "Si194": 1.42, "Si166": 0.67}}, "top": {"iao_charges": {"H281": -0.28, "H282": 0.0, "Si194": 1.56, "Si166": 0.95}, "localised orbitals over the valence edge of 4H-SiC": [{"eV": 0.2, "spin": "both", "filling": 1.0, "largest_shares": {"H281": 0.3, "H282": 0.08, "C159": 0.06, "C152": 0.06}}]}, "end": {"iao_charges": {"H281": -0.15, "H282": -0.23, "Si194": 1.55, "Si166": 0.93}}}, "ends_in_HSE06": {"start": [{"atom": "H281", "bonds_angstrom": {"H282": 0.745}}, {"atom": "H282", "bonds_angstrom": {"H281": 0.745}}, {"atom": "Si194", "bonds_angstrom": {"O265": 1.618, "O248": 1.637, "O253": 1.684, "Si166": 2.354}, "bond_angles_degrees": [93.6, 102.0, 112.8, 114.2, 114.5, 120.4]}, {"atom": "Si166", "bonds_angstrom": {"C152": 1.891, "C159": 1.894, "C151": 1.927, "Si194": 2.354}, "bond_angles_degrees": [91.5, 108.3, 109.2, 110.3, 111.8, 123.3]}], "end": [{"atom": "H281", "bonds_angstrom": {"Si166": 1.45}}, {"atom": "H282", "bonds_angstrom": {"Si194": 1.47}}, {"atom": "Si194", "bonds_angstrom": {"H282": 1.47, "O265": 1.62, "O248": 1.631, "O253": 1.667}, "bond_angles_degrees": [95.4, 109.6, 110.9, 111.8, 112.0, 116.1]}, {"atom": "Si166", "bonds_angstrom": {"H281": 1.45, "C151": 1.873, "C159": 1.877, "C152": 1.88}, "bond_angles_degrees": [91.7, 106.4, 110.1, 112.2, 116.9, 118.7]}]}, "near_atoms_in_HSE06_angstrom": {"start": {"H282": [-1.94, -2.57, 4.04], "H281": [-2.6, -2.9, 3.91], "Si166": [0.2, 0.47, -1.46], "Si194": [0.75, 1.15, 0.73], "O265": [1.32, -0.03, 1.68], "C159": [-1.55, -0.04, -1.98], "O248": [-0.37, 1.84, 1.69], "C151": [1.53, -0.78, -2.09], "O233": [1.32, -2.31, 0.25], "Si198": [2.23, -1.25, 1.12], "Si180": [-1.97, -1.8, -1.41], "O253": [1.93, 2.23, 0.21], "O221": [-2.29, -1.8, 0.23], "Si172": [1.14, -2.49, -1.39], "C152": [0.62, 2.18, -2.15], "O223": [3.31, -0.57, 0.13], "Si175": [-2.9, 1.3, -1.56], "Si167": [3.28, -0.35, -1.49], "O271": [-1.0, 3.63, 0.02], "Si168": [2.3, 2.55, -1.41], "Si178": [-0.68, 3.43, -1.59], "Si191": [-0.71, 3.42, 1.59], "Si144": [-1.5, -0.07, -3.95], "Si136": [1.52, -0.81, -3.97], "Si137": [0.65, 2.15, -4.02], "O250": [-2.21, 0.25, 4.38], "O279": [-4.47, -2.52, 1.84], "O227": [-0.29, -4.91, 4.01], "O249": [-4.66, -0.71, 4.25], "O246": [-3.07, 5.21, 4.52], "O230": [-4.91, -4.63, 5.06]}, "top, those over 0.1 Å from the start": {"H282": [0.0, 0.0, 0.0], "H281": [-0.33, -1.12, -0.41], "Si166": [0.16, 0.39, -1.55], "Si194": [0.86, 1.22, 0.89], "O265": [1.41, -0.04, 1.73], "O248": [-0.29, 1.89, 1.8], "O233": [1.5, -2.36, 0.28], "Si198": [2.34, -1.26, 1.14], "Si180": [-1.89, -1.75, -1.34]}, "end, those over 0.1 Å from the start": {"H282": [-0.6, 1.28, 0.45], "H281": [0.44, -0.06, -0.26], "Si166": [0.24, 0.31, -1.64], "Si194": [0.7, 1.47, 1.11], "O265": [1.26, 0.08, 1.75], "O248": [0.14, 2.46, 2.27], "C151": [1.57, -0.86, -2.22], "Si198": [2.15, -1.14, 1.12], "O223": [3.22, -0.49, 0.1], "O271": [-1.04, 3.52, 0.13], "Si178": [-0.68, 3.37, -1.5], "Si191": [-0.69, 3.73, 1.7], "Si136": [1.54, -0.86, -4.05], "O227": [-0.25, -4.72, 4.04], "O246": [-3.02, 5.45, 4.63]}}, "run_times": ["r²SCAN relaxation in our DFT code (280 atoms): 40 s on 16 vCPUs (AMD EPYC).", "r²SCAN single point with a search for lower states in our DFT code, 5 runs (279 to 281 atoms): 86 to 215 s each on 16 vCPUs (AMD EPYC, AMD EPYC 9755, Intel Xeon 6975P-C).", "sketches of the reaction's routes from a model of springs: 4 s on 2 vCPUs (AMD EPYC).", "searches for saddles and their ends with a learned potential, and not DFT (281 atoms): 33 s on one shared H100.", "r²SCAN single point in our DFT code, 3 runs (281 atoms): 49 to 75 s each on 16 vCPUs (AMD EPYC, Intel Xeon).", "r²SCAN relaxation of a reaction's end in our DFT code, 5 runs (279 to 281 atoms): 137 to 410 s each on 16 vCPUs (AMD EPYC 9755, Intel Xeon, Intel Xeon 6975P-C).", "r²SCAN elastic band in our DFT code (281 atoms): 2,380 s on 16 vCPUs (AMD EPYC).", "HSE06 relaxation in our DFT code (280 atoms): 263 s on 16 vCPUs (AMD EPYC).", "HSE06 single point with a search for lower states in our DFT code (280 atoms): 31 s on one H200.", "HSE06 relaxation of a reaction's end in our DFT code, 3 runs (279 to 281 atoms): 386 to 866 s each on 16 vCPUs (AMD EPYC 9755, Intel Xeon).", "HSE06 elastic band in our DFT code (281 atoms): 3,594 s on 32 vCPUs (AMD EPYC).", "HSE06 single point with a search for lower states in our DFT code, 3 runs (281 atoms): 423 to 540 s each on 32 vCPUs (AMD EPYC).", "HSE06 single point with a search for lower states in our DFT code (279 atoms): 32 s on one H100.", "HISS single point with a search for lower states in our DFT code, 3 runs (281 atoms): 606 to 952 s each on 32 vCPUs (AMD EPYC, Intel Xeon).", "HISS single point with a search for lower states in our DFT code (280 atoms): 70 s on one H200.", "HISS single point with a search for lower states in our DFT code (279 atoms): 52 s on one H100.", "RPBE single point with a search for lower states in our DFT code, 5 runs (279 to 281 atoms): 57 to 153 s each on 16 vCPUs (AMD EPYC, AMD EPYC 9755, Intel Xeon Platinum 8488C).", "r²SCAN+rVV10 single point with a search for lower states in our DFT code, 5 runs (279 to 281 atoms): 112 to 174 s each on 16 vCPUs (AMD EPYC, AMD EPYC 9755, Intel Xeon).", "r²SCAN displacements of hydrogen in our DFT code, 3 runs (281 atoms): 471 to 500 s each on 16 vCPUs (Intel Xeon)."]}